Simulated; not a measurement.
{"material": "Pnma TiSi(110) on I4/mmm TiAl₃(001)", "family": "joints between two conductors", "design": {"substrate": "TiAl3", "film": "TiSi", "fit": 1}, "method": "One abrupt interface between two stoichiometric slabs in vacuum, at 0 K, with the film strained to the substrate. Indices are on the axes of each space group's standard setting. Each crystal was relaxed beforehand in r²SCAN+rVV10 in VASP. The learned potential PET-MAD ranked its faces and endings, and with D3 chose the arrangement, and but for magnetic metals and some other magnets set the film's thinning and inner displacements and each slab's far face, which DFT holds as they are. r²SCAN+rVV10 in our DFT code (PAW, 480 eV, dipole correction) relaxed up to 6 Å on each side of the interface, and the same atoms of each slab alone, for up to three pairs of endings. The values are those of the pair with the highest work of separation less the cost of its two cuts, which is the potential's less what the bare slabs gain in DFT.", "check_against_measurements": {"summary": "The works were compared with published values for 30 pairs. The 6 pairs of solid elements, whose values rest on estimated surface energies, were 0.27 J/m² off (root mean square), but the 24 of a metal on a carbide, nitride or boride, mostly measured as liquid drops and then raised by 28% (the median by which the solid metals' calculated surface energies exceed their liquids' measured surface tensions), were 1.3 J/m² too high on average, and their differences hardly beat predicting none (1.15 against 1.26 J/m²). The work functions of 41 faces, nearly all of elements, were 0.31 eV off, and 0.11 eV too low on average. Works between other compounds, and the distance, are unchecked. About a fifth of the library was added after this comparison: most of its magnets, ordered alloys and semimetals, every crystal of over 24 atoms, and those with Pr, Nd or a noble gas.", "properties": {"work of separation": {"bar": "missed, with an error in a change of 1.18 J/m², against a bar of 0.45 and 1.44 for predicting no change", "least_change_taken_as_resolved": "1.45 J/m²"}, "contact potential": {"bar": "missed, with an error in a change of 0.41 eV, against a bar of 0.30 and 0.82 for predicting no change", "least_change_taken_as_resolved": "0.45 eV"}}}, "warnings": ["Nothing tests how far the two crystals would react in time, or whether this interface could be grown. Other faces, endings or oxygen contents can give very different values."], "caution": "Some of these results are doubtful; see the notes after them.", "substrate": {"formula": "TiAl3", "space_group": "I4/mmm", "lattice_lengths_A": [3.816, 3.816, 8.548], "face": "(001)", "cells_in_the_ending": 1, "outer_planes_before_relaxing": "TiAl, Al₂ at 2.1 Å", "on_the_relaxed_bare_face": "each element's outermost atom lies at a depth of 0.0 Å for Al and 0.1 Å for Ti", "bare_work_function_eV": 4.35}, "film": {"formula": "TiSi", "space_group": "Pnma", "lattice_lengths_A": [6.5, 3.627, 4.988], "face": "(110)", "cells_in_the_ending": 1, "outer_planes_before_relaxing": "Si, Ti at 0.4 Å, Ti at 0.9 Å, Si₂ at 1.4 Å (the cut goes through a plane of Si₂, and leaves it partly filled, with Si)", "on_the_relaxed_bare_face": "each element's outermost atom lies at a depth of 0.0 Å for Si and 0.6 Å for Ti", "note": "The lattice lengths are the unstrained crystal's, and the bare levels the strained film's.", "bare_work_function_eV": 4.4}, "fit": "3 cells of TiSi(110) on 8 of TiAl₃(001), with [1-10] along [100], in 116.5 Å² and 192 atoms; the film is strained by +2.5% and +2.0% in the plane and −0.8% along its normal", "values": {"work_of_separation_J_per_m2": 2.91, "shortest_distance_across_A": 2.37, "contact_potential_eV": 0.05}, "standard_errors": {"work_of_separation_J_per_m2": 0.03, "contact_potential_eV": 0.12, "shortest_distance_across_A": 0.01}, "definitions": {"work_of_separation_J_per_m2": "The energy to part the interface into two relaxed slabs, with the film still strained.", "shortest_distance_across_A": "The shortest distance between an atom of the substrate and one of the film.", "contact_potential_eV": "The film's work function less the substrate's, on the bare faces that join.", "standard_errors": "Rough allowances for tied endings, a field in a slab, charge in r²SCAN's bands or a semimetal's gap on the k-mesh. They aren't statistical, and leave out the method's own error."}, "search": ["the learned potential PET-MAD, with D3's dispersion, relaxed 32 placings of 4 pairs of endings, and has a work of separation of 3.16 J/m² for this one", "TiAl₃ ends, before relaxing and in one cell of its face, in TiAl, Al₂ at 2.1 Å", "TiSi ends, before relaxing and in one cell of its face, in Si, Ti at 0.4 Å, Ti at 0.9 Å, Si₂ at 1.4 Å (the cut goes through a plane of Si₂, and leaves it partly filled, with Si)"], "other_endings": ["in the same DFT with TiSi ending in Ti, Si₂ at 0.6 Å, Ti at 1.1 Å, Ti at 1.6 Å, which ranks 0.01 J/m² behind: contact potential −0.19 eV and work of separation 2.85 J/m², with a bare work function of 4.15 eV for TiSi and Si–Al nearest across (its joined cell's furthest atom, of Ti, moved 1.15 Å)", "in the same DFT with TiAl₃ ending in Al₂, TiAl at 2.1 Å and TiSi ending in Ti, Si₂ at 0.6 Å, Ti at 1.1 Å, Ti at 1.6 Å, which ranks 0.50 J/m² behind: contact potential −0.08 eV and work of separation 2.33 J/m², with a bare work function of 4.23 eV for TiAl₃, a bare work function of 4.15 eV for TiSi and Si–Al nearest across (its joined cell's furthest atom, of Al, moved 0.62 Å)", "another pair of endings ties with the first, in this ranking or in the potential's alone, so its values could have come first"], "bonding": "shortest distance across 2.37 Å (Si–Ti, the film's atom first); contacts within 1.17 times their covalent radii and 0.7 Å of both atoms' shortest: Si–Ti 10.3 per nm² at 2.37–3.02 Å, Si–Al 4.3 per nm² at 2.44–2.67 Å, Ti–Ti 7.7 per nm² at 2.52–3.40 Å, Ti–Al 6.0 per nm² at 2.64–2.95 Å", "structure": {"cell_A": [[7.631, 0.0, 0.0], [0.0, 15.263, 0.0], [0.0, 0.0, 38.4]], "symbols": "Al Al Ti Al Al Al Ti Al Al Al Ti Al Al Al Ti Al Al Al Ti Al Al Al Ti Al Al Al Ti Al Al Al Ti Al Al Al Ti Al Al Al Ti Al Al Al Ti Al Al Al Ti Al Al Al Ti Al Al Al Ti Al Al Al Ti Al Al Al Ti Al Al Al Ti Al Al Al Ti Al Al Al Ti Al Al Al Ti Al Al Al Ti Al Al Al Ti Al Al Al Ti Al Al Al Ti Al Si Ti Ti Si Si Ti Ti Si Si Ti Ti Si Si Ti Ti Si Si Ti Ti Si Si Ti Ti Si Si Ti Ti Si Si Ti Ti Si Si Ti Ti Si Si Ti Ti Si Si Ti Ti Si Si Ti Ti Si Si Ti Ti Si Si Ti Ti Si Si Ti Ti Si Si Ti Ti Si Si Ti Ti Si Si Ti Ti Si Si Ti Ti Si Si Ti Ti Si Si Ti Ti Si Si Ti Ti Si Si Ti Ti Si Si Ti Ti Si", "substrate_atoms": 96, "positions_from_the_learned_potential_A": [[1.91, 3.82, 7.1], [3.82, 1.91, 7.1], [3.82, 3.81, 9.14], [1.91, 1.91, 9.2], [3.82, 1.91, 11.28], [1.91, 3.82, 11.28], [1.92, 1.91, 13.4], [3.82, 3.81, 13.39], [1.92, 3.8, 15.45], [3.82, 1.9, 15.52], [7.61, 0.07, 17.52], [1.94, 1.95, 17.44], [1.91, 7.63, 7.1], [3.82, 5.72, 7.1], [3.82, 7.63, 9.14], [1.91, 5.72, 9.2], [3.82, 5.72, 11.28], [1.91, 7.63, 11.28], [1.91, 5.72, 13.4], [3.82, 7.64, 13.41], [1.93, 7.66, 15.48], [3.86, 5.71, 15.53], [7.6, 3.8, 17.83], [1.93, 5.65, 17.32], [1.91, 11.45, 7.1], [3.82, 9.54, 7.1], [3.82, 11.45, 9.14], [1.91, 9.54, 9.2], [3.82, 9.54, 11.28], [1.91, 11.45, 11.28], [1.91, 9.55, 13.41], [3.82, 11.45, 13.43], [1.9, 11.46, 15.55], [3.83, 9.55, 15.6], [7.63, 7.54, 17.41], [1.93, 9.6, 17.55], [1.91, 0.0, 7.1], [3.82, 13.36, 7.1], [3.82, 15.26, 9.14], [1.91, 13.35, 9.2], [3.82, 13.35, 11.28], [1.91, 0.0, 11.28], [1.92, 13.35, 13.42], [3.81, 15.26, 13.4], [1.91, 15.25, 15.5], [3.8, 13.35, 15.56], [7.53, 11.49, 17.64], [1.96, 13.4, 17.59], [5.72, 3.82, 7.1], [0.0, 1.91, 7.1], [0.0, 3.81, 9.14], [5.72, 1.91, 9.2], [7.63, 1.91, 11.28], [5.72, 3.82, 11.28], [5.72, 1.9, 13.4], [7.62, 3.81, 13.38], [5.72, 3.83, 15.53], [0.01, 1.93, 15.46], [3.9, 0.14, 18.03], [5.77, 1.91, 17.38], [5.72, 7.63, 7.1], [0.0, 5.72, 7.1], [0.0, 7.63, 9.14], [5.72, 5.72, 9.2], [7.63, 5.72, 11.28], [5.72, 7.63, 11.28], [5.72, 5.72, 13.4], [7.62, 7.64, 13.4], [5.67, 7.64, 15.53], [7.58, 5.69, 15.47], [3.93, 3.73, 17.72], [5.7, 5.76, 17.79], [5.72, 11.45, 7.1], [0.0, 9.54, 7.1], [0.0, 11.45, 9.14], [5.72, 9.54, 9.2], [7.63, 9.54, 11.28], [5.72, 11.45, 11.28], [5.72, 9.55, 13.42], [7.63, 11.45, 13.41], [5.7, 11.43, 15.58], [7.59, 9.54, 15.51], [3.73, 7.55, 17.83], [5.64, 9.45, 17.91], [5.72, 0.0, 7.1], [0.0, 13.36, 7.1], [0.0, 15.26, 9.14], [5.72, 13.35, 9.2], [7.63, 13.35, 11.28], [5.72, 0.0, 11.28], [5.72, 13.36, 13.41], [0.0, 15.26, 13.38], [5.71, 15.26, 15.49], [7.63, 13.36, 15.5], [3.81, 11.52, 17.89], [5.69, 13.42, 17.49], [4.33, 1.09, 31.3], [3.73, 3.67, 30.7], [6.47, 15.08, 30.19], [5.87, 2.41, 30.13], [1.41, 15.1, 29.87], [0.64, 2.35, 29.21], [3.56, 1.11, 28.81], [2.77, 3.56, 28.41], [6.06, 1.06, 28.08], [5.29, 3.66, 27.73], [0.62, 15.12, 27.28], [7.46, 2.51, 26.83], [3.11, 15.21, 26.56], [2.34, 2.39, 26.15], [5.26, 1.1, 25.69], [4.49, 3.56, 25.29], [0.16, 1.02, 25.0], [7.03, 3.66, 24.6], [2.34, 15.12, 24.17], [1.55, 2.5, 23.74], [4.84, 15.24, 23.46], [4.04, 2.42, 22.95], [6.99, 1.12, 22.5], [6.19, 3.6, 22.14], [1.92, 1.03, 21.96], [1.03, 3.64, 21.52], [4.0, 15.08, 21.11], [3.33, 2.24, 20.25], [6.21, 15.17, 19.89], [5.84, 2.36, 19.97], [0.99, 0.99, 19.74], [2.02, 3.94, 19.27], [4.33, 6.18, 31.3], [3.73, 8.76, 30.7], [6.47, 4.91, 30.19], [5.87, 7.49, 30.13], [1.41, 4.93, 29.87], [0.64, 7.44, 29.21], [3.56, 6.19, 28.81], [2.77, 8.65, 28.41], [6.06, 6.15, 28.08], [5.29, 8.75, 27.73], [0.62, 4.95, 27.28], [7.46, 7.6, 26.83], [3.11, 5.04, 26.56], [2.34, 7.48, 26.15], [5.26, 6.19, 25.69], [4.49, 8.65, 25.29], [0.16, 6.11, 25.0], [7.03, 8.74, 24.6], [2.32, 4.93, 24.14], [1.57, 7.57, 23.77], [4.79, 5.05, 23.39], [4.04, 7.52, 22.98], [6.99, 6.21, 22.54], [6.21, 8.7, 22.2], [1.91, 6.14, 21.93], [1.11, 8.8, 21.66], [3.97, 4.93, 20.85], [3.19, 7.57, 20.42], [6.5, 4.92, 20.13], [5.79, 7.53, 20.03], [0.94, 6.33, 19.68], [0.42, 8.85, 19.33], [4.33, 11.27, 31.3], [3.73, 13.85, 30.7], [6.47, 9.99, 30.19], [5.87, 12.58, 30.13], [1.41, 10.01, 29.87], [0.64, 12.52, 29.21], [3.56, 11.28, 28.81], [2.77, 13.74, 28.41], [6.06, 11.23, 28.08], [5.29, 13.84, 27.73], [0.62, 10.03, 27.28], [7.46, 12.69, 26.83], [3.11, 10.13, 26.56], [2.34, 12.57, 26.15], [5.26, 11.28, 25.69], [4.49, 13.74, 25.29], [0.16, 11.2, 25.0], [7.03, 13.83, 24.6], [2.32, 10.01, 24.19], [1.58, 12.68, 23.8], [4.8, 10.15, 23.42], [4.07, 12.62, 22.98], [7.0, 11.33, 22.61], [6.24, 13.83, 22.14], [1.99, 11.24, 22.01], [1.17, 13.84, 21.65], [4.02, 10.04, 20.93], [3.18, 12.71, 20.3], [6.47, 10.21, 20.3], [5.68, 12.58, 20.06], [1.13, 11.27, 19.8], [0.29, 13.62, 19.34]], "relaxed_positions_A": [[1.91, 3.82, 7.1], [3.82, 1.91, 7.1], [3.82, 3.81, 9.14], [1.91, 1.91, 9.2], [3.82, 1.91, 11.28], [1.91, 3.82, 11.28], [1.91, 1.91, 13.41], [3.82, 3.81, 13.38], [1.93, 3.81, 15.46], [3.83, 1.91, 15.53], [7.61, 0.08, 17.54], [1.94, 1.93, 17.45], [1.91, 7.63, 7.1], [3.82, 5.72, 7.1], [3.82, 7.63, 9.14], [1.91, 5.72, 9.2], [3.82, 5.72, 11.28], [1.91, 7.63, 11.28], [1.92, 5.72, 13.4], [3.82, 7.64, 13.42], [1.93, 7.65, 15.5], [3.86, 5.71, 15.55], [7.61, 3.8, 17.88], [1.91, 5.66, 17.34], [1.91, 11.45, 7.1], [3.82, 9.54, 7.1], [3.82, 11.45, 9.14], [1.91, 9.54, 9.2], [3.82, 9.54, 11.28], [1.91, 11.45, 11.28], [1.91, 9.54, 13.42], [3.82, 11.44, 13.42], [1.91, 11.45, 15.55], [3.84, 9.56, 15.61], [7.61, 7.53, 17.45], [1.92, 9.6, 17.55], [1.91, 0.0, 7.1], [3.82, 13.36, 7.1], [3.82, 15.26, 9.14], [1.91, 13.35, 9.2], [3.82, 13.35, 11.28], [1.91, 0.0, 11.28], [1.92, 13.35, 13.43], [3.81, 15.26, 13.41], [1.91, 15.26, 15.49], [3.81, 13.34, 15.54], [7.53, 11.49, 17.66], [1.97, 13.41, 17.58], [5.72, 3.82, 7.1], [0.0, 1.91, 7.1], [0.0, 3.81, 9.14], [5.72, 1.91, 9.2], [7.63, 1.91, 11.28], [5.72, 3.82, 11.28], [5.72, 1.9, 13.4], [7.62, 3.82, 13.39], [5.72, 3.84, 15.53], [0.01, 1.94, 15.47], [3.93, 0.17, 18.17], [5.78, 1.93, 17.39], [5.72, 7.63, 7.1], [0.0, 5.72, 7.1], [0.0, 7.63, 9.14], [5.72, 5.72, 9.2], [7.63, 5.72, 11.28], [5.72, 7.63, 11.28], [5.71, 5.72, 13.41], [7.62, 7.63, 13.42], [5.68, 7.63, 15.55], [7.58, 5.7, 15.48], [3.92, 3.73, 17.75], [5.7, 5.74, 17.82], [5.72, 11.45, 7.1], [0.0, 9.54, 7.1], [0.0, 11.45, 9.14], [5.72, 9.54, 9.2], [7.63, 9.54, 11.28], [5.72, 11.45, 11.28], [5.71, 9.55, 13.43], [7.62, 11.45, 13.42], [5.7, 11.44, 15.58], [7.59, 9.53, 15.54], [3.74, 7.55, 17.88], [5.64, 9.47, 17.95], [5.72, 0.0, 7.1], [0.0, 13.36, 7.1], [0.0, 15.26, 9.14], [5.72, 13.35, 9.2], [7.63, 13.35, 11.28], [5.72, 0.0, 11.28], [5.71, 13.35, 13.41], [0.0, 15.25, 13.39], [5.72, 15.26, 15.49], [7.63, 13.36, 15.51], [3.8, 11.51, 17.9], [5.68, 13.42, 17.49], [4.31, 1.09, 31.38], [3.7, 3.67, 30.78], [6.45, 15.08, 30.27], [5.84, 2.4, 30.2], [1.39, 15.1, 29.94], [0.62, 2.34, 29.28], [3.54, 1.1, 28.89], [2.74, 3.56, 28.48], [6.04, 1.05, 28.16], [5.27, 3.66, 27.8], [0.6, 15.12, 27.36], [7.44, 2.51, 26.9], [3.09, 15.21, 26.64], [2.31, 2.39, 26.23], [5.24, 1.1, 25.77], [4.47, 3.56, 25.36], [0.13, 1.02, 25.08], [7.01, 3.65, 24.68], [2.33, 15.12, 24.24], [1.54, 2.49, 23.8], [4.85, 15.23, 23.53], [4.04, 2.41, 23.02], [6.99, 1.13, 22.54], [6.2, 3.6, 22.18], [1.92, 1.03, 22.01], [1.07, 3.65, 21.58], [4.0, 15.09, 21.17], [3.36, 2.23, 20.3], [6.24, 15.16, 19.95], [5.86, 2.36, 19.99], [0.98, 1.03, 19.78], [2.02, 3.91, 19.33], [4.31, 6.17, 31.38], [3.7, 8.75, 30.78], [6.45, 4.9, 30.27], [5.84, 7.49, 30.2], [1.39, 4.92, 29.94], [0.62, 7.43, 29.28], [3.54, 6.19, 28.89], [2.74, 8.64, 28.48], [6.04, 6.14, 28.16], [5.27, 8.75, 27.8], [0.6, 4.94, 27.36], [7.44, 7.59, 26.9], [3.09, 5.03, 26.64], [2.31, 7.47, 26.23], [5.24, 6.19, 25.77], [4.47, 8.64, 25.36], [0.13, 6.11, 25.08], [7.01, 8.74, 24.68], [2.31, 4.93, 24.2], [1.56, 7.56, 23.84], [4.8, 5.04, 23.45], [4.06, 7.51, 23.05], [7.01, 6.21, 22.59], [6.22, 8.7, 22.26], [1.94, 6.14, 21.99], [1.13, 8.81, 21.72], [3.99, 4.93, 20.91], [3.22, 7.58, 20.5], [6.52, 4.92, 20.17], [5.83, 7.53, 20.07], [0.98, 6.34, 19.73], [0.47, 8.84, 19.37], [4.31, 11.26, 31.38], [3.7, 13.84, 30.78], [6.45, 9.99, 30.27], [5.84, 12.58, 30.2], [1.39, 10.01, 29.94], [0.62, 12.52, 29.28], [3.54, 11.28, 28.89], [2.74, 13.73, 28.48], [6.04, 11.23, 28.16], [5.27, 13.83, 27.8], [0.6, 10.03, 27.36], [7.44, 12.68, 26.9], [3.09, 10.12, 26.64], [2.31, 12.56, 26.23], [5.24, 11.27, 25.77], [4.47, 13.73, 25.36], [0.13, 11.19, 25.08], [7.01, 13.83, 24.68], [2.31, 10.01, 24.24], [1.57, 12.67, 23.85], [4.8, 10.14, 23.49], [4.08, 12.61, 23.05], [7.01, 11.34, 22.66], [6.24, 13.83, 22.21], [2.01, 11.25, 22.05], [1.16, 13.84, 21.69], [4.04, 10.08, 20.97], [3.2, 12.72, 20.31], [6.51, 10.19, 20.37], [5.73, 12.56, 20.1], [1.14, 11.28, 19.84], [0.31, 13.62, 19.36]], "largest_force_eV_per_A": 0.024}, "notes_on_the_results": {"warnings": ["The joined cell has rearranged, moving an atom of Si in TiSi by 1.6 Å, and another search could end elsewhere."]}, "run_times": ["structure search with the learned potential PET-MAD and D3 (192 atoms): 375 s on 16 vCPUs (Intel Xeon).", "r²SCAN+rVV10 relaxation of a slab in our DFT code, 7 runs (96 to 192 atoms): 36 to 411 s each on 16 vCPUs (AMD EPYC, Intel Xeon).", "r²SCAN+rVV10 single point of a slab in our DFT code, 7 runs (96 to 192 atoms): 25 to 272 s each on 16 vCPUs (AMD EPYC)."]}